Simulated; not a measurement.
{"material": "amorphous Si₆₄Li₁₉Mg₁₇ oxide", "family": "silicate glasses and oxynitrides", "design": {"base": "Si", "second": "Li", "second_percent": 19, "third": "Mg", "third_percent": 17, "fourth": null, "fourth_percent": 0, "nitrogen": 0}, "nominal_atomic_percent": {"Li": 7.47, "Mg": 6.68, "O": 60.71, "Si": 25.15}, "method": "One cell of this glass, which learned potentials quenched from the melt and DFT then relaxed. One cell's values scatter about the glass's. Springs kept the hot anions from pairing. So fast a quench leaves more disorder than a real glass has, and the composition may really crystallise or unmix. VASP then calculated the cells in r²SCAN+rVV10 at one k-point, without spin. A cell counts as relaxed if no force is over 0.15 eV/Å. A learned potential proposes how the ions follow a strain or a field, and directions in which it slides are pinned. That can leave one cell's modulus a fifth too high. The moduli are Voigt's averages, an upper bound. Neighbours are counted within 1.32 times the cation's usual distance to its three nearest anions, and their means are over the cations. The mean bond length averages each kind of bond's median. The formation energy is from the elements' crystals and molecules, whose runs had their own cutoff and k-meshes, with no correction. The electrons' responses are plain r²SCAN's. The spectrum is of independent electrons on a finer mesh, with the empty bands raised by HSE06's shift. Tauc's line is fitted where α is 30,000 to 200,000 per cm, and no gap is given where it ends well below the cells' lowest transitions. The index is at 633 nm, from ε∞ in a finite field, with that spectrum's dispersion.", "check_against_measurements": {"summary": "Against measurements on dense films and bulk glasses of oxides and oxynitrides, this method's mean error, and its root-mean-square error in a change, were: density 1% low and 5% (45 cases); Young's modulus 18% low and 21% (29 cases); index 1% high and 3% (34 cases); dielectric constant κ 3% low and 37% (76 cases); Tauc gap 13% low and 23% (31 cases, and 1 with no value). Over amorphous materials of all sorts, they were 1% high and 2% for 50 bond lengths, and 1% high and 13% for 53 coordination numbers. No formation energy or thermal conductivity was compared.", "properties": {"density": {"bar": "met", "least_change_taken_as_resolved": "12%"}, "Young's modulus": {"bar": "missed, with an error in a change of 21% (23% among films), against a bar of 11% and 64% for predicting no change", "least_change_taken_as_resolved": "26%"}, "refractive index": {"bar": "missed, with an error in a change of 4.1% among films, against a bar of 3.5% and 19% for predicting no change", "least_change_taken_as_resolved": "7%"}, "dielectric constant κ": {"bar": "missed, with an error in a change of 37% (45% among films), against a bar of 15% and 90% for predicting no change", "least_change_taken_as_resolved": "57%"}, "Tauc gap": {"bar": "missed, with an error in a change of 23%, against a bar of 9% and 39% for predicting no change", "least_change_taken_as_resolved": "26%"}, "mean bond length": {"bar": "missed, with an error in a change of 2.7% among films, against a bar of 2% and 22% for predicting no change", "least_change_taken_as_resolved": "4%"}, "mean coordination number": {"bar": "missed, with an error in a change of 13% (15% among films), against a bar of 10% and 69% for predicting no change", "least_change_taken_as_resolved": "17%"}}}, "atoms_in_the_cell": {"Li": 6, "Mg": 7, "O": 60, "Si": 25}, "density_g_per_cm3": 2.387, "youngs_modulus_gpa": 70.705, "mean_coordination": 4.132, "mean_bond_length_angstrom": 1.766, "formation_energy_ev_per_atom": -2.897, "static_dielectric_constant": 4.996, "refractive_index": 1.517, "tauc_gap_ev": 6.395, "bulk_modulus_gpa": 44.309, "shear_modulus_gpa": 28.648, "electronic_dielectric_constant": 2.274, "hse06_gap_between_levels_at_gamma_ev": 5.94, "failures": [], "structure_from_the_learned_potential": {"cubic_cell_side_angstrom": 10.963, "positions_angstrom": {"Li": [[1.739, 9.714, 7.579], [0.043, 8.303, 10.571], [9.828, 9.2, 7.917], [5.338, 1.476, 10.836], [6.206, 8.035, 9.352], [3.63, 5.434, 3.901]], "Mg": [[2.549, 4.982, 6.723], [4.778, 3.07, 2.503], [4.286, 6.273, 0.85], [8.877, 10.775, 5.948], [3.621, 7.152, 9.027], [2.77, 2.723, 4.874], [6.432, 0.954, 4.755]], "O": [[3.901, 9.447, 3.887], [6.809, 5.415, 4.385], [0.456, 5.389, 2.118], [2.05, 6.253, 8.208], [8.369, 5.683, 10.725], [9.086, 10.176, 10.348], [4.285, 0.766, 7.874], [0.525, 7.319, 6.399], [9.448, 7.988, 0.839], [0.559, 8.513, 8.776], [5.581, 7.546, 3.42], [5.85, 4.586, 6.677], [10.706, 1.086, 9.398], [5.372, 9.92, 1.488], [4.656, 10.64, 10.153], [2.61, 3.626, 3.027], [10.451, 10.823, 7.076], [0.991, 7.411, 3.823], [2.876, 6.476, 5.389], [4.767, 3.666, 4.457], [10.326, 6.292, 8.511], [3.11, 2.719, 9.349], [7.828, 6.083, 7.615], [0.359, 10.43, 0.579], [9.01, 4.081, 8.795], [7.935, 10.028, 1.86], [2.854, 9.961, 0.864], [1.768, 1.004, 7.801], [7.68, 6.532, 2.168], [1.945, 3.878, 0.466], [3.274, 3.065, 6.81], [9.971, 3.104, 4.509], [1.984, 9.187, 5.494], [1.472, 10.143, 3.073], [5.968, 9.597, 8.266], [1.264, 4.009, 5.533], [6.9, 0.175, 6.398], [4.44, 2.949, 0.595], [7.284, 8.145, 10.948], [7.797, 3.151, 10.954], [5.723, 8.768, 5.803], [9.816, 4.833, 6.372], [8.255, 9.071, 6.872], [10.653, 2.473, 7.046], [7.252, 2.936, 5.004], [8.541, 0.874, 4.352], [9.608, 1.419, 0.796], [5.725, 1.293, 2.963], [4.369, 7.997, 10.851], [8.244, 2.807, 2.534], [6.942, 1.009, 0.907], [5.335, 5.279, 2.18], [2.746, 0.784, 4.779], [1.112, 8.082, 1.334], [3.378, 9.136, 8.356], [3.791, 5.253, 10.267], [6.467, 4.552, 9.229], [5.353, 6.737, 8.268], [2.693, 6.074, 2.082], [6.441, 10.096, 3.759]], "Si": [[9.259, 5.339, 7.777], [6.446, 10.909, 2.22], [0.687, 7.107, 8.015], [3.398, 3.72, 10.601], [8.579, 2.438, 4.085], [6.744, 9.588, 6.813], [4.482, 10.258, 8.557], [6.136, 4.148, 5.153], [8.155, 2.064, 1.1], [6.358, 6.173, 3.039], [10.732, 3.598, 5.858], [1.219, 6.828, 2.37], [8.192, 6.923, 0.714], [0.141, 1.117, 7.8], [8.388, 9.281, 0.549], [2.55, 10.25, 4.343], [1.447, 9.707, 1.541], [6.306, 5.536, 7.914], [10.226, 0.357, 10.731], [1.867, 4.504, 1.933], [4.319, 9.549, 0.36], [7.897, 4.339, 9.93], [3.129, 1.937, 7.926], [5.399, 8.946, 4.228], [1.693, 7.561, 5.298]]}}, "structure_relaxed_by_dft": {"cubic_cell_side_angstrom": 10.924, "positions_angstrom": {"Li": [[1.726, 9.704, 7.54], [0.059, 8.293, 10.543], [9.786, 9.171, 7.883], [5.341, 1.476, 10.77], [6.157, 8.004, 9.349], [3.635, 5.415, 3.872]], "Mg": [[2.562, 4.97, 6.702], [4.778, 3.059, 2.485], [4.29, 6.252, 0.847], [8.841, 10.713, 5.897], [3.587, 7.13, 9.008], [2.778, 2.725, 4.848], [6.391, 0.961, 4.752]], "O": [[3.866, 9.392, 3.855], [6.794, 5.393, 4.39], [0.446, 5.368, 2.108], [2.036, 6.223, 8.184], [8.358, 5.649, 10.687], [9.03, 10.154, 10.308], [4.285, 0.76, 7.825], [0.519, 7.284, 6.373], [9.436, 7.96, 0.841], [0.552, 8.492, 8.746], [5.56, 7.51, 3.409], [5.807, 4.555, 6.67], [10.66, 1.095, 9.351], [5.373, 9.856, 1.495], [4.641, 10.619, 10.124], [2.605, 3.598, 3.011], [10.414, 10.783, 7.028], [0.996, 7.393, 3.81], [2.89, 6.459, 5.371], [4.752, 3.639, 4.443], [10.273, 6.266, 8.478], [3.1, 2.691, 9.313], [7.783, 6.068, 7.576], [0.343, 10.387, 0.569], [8.961, 4.049, 8.735], [7.929, 9.979, 1.891], [2.848, 9.96, 0.877], [1.766, 0.99, 7.761], [7.678, 6.499, 2.178], [1.928, 3.846, 0.452], [3.27, 3.061, 6.778], [9.954, 3.084, 4.47], [1.974, 9.164, 5.49], [1.446, 10.129, 3.074], [5.958, 9.562, 8.257], [1.276, 4.021, 5.499], [6.877, 0.171, 6.382], [4.436, 2.938, 0.587], [7.259, 8.107, 10.923], [7.744, 3.122, 10.898], [5.668, 8.733, 5.802], [9.771, 4.829, 6.32], [8.225, 9.014, 6.829], [10.627, 2.483, 7.008], [7.24, 2.921, 5.011], [8.502, 0.861, 4.31], [9.582, 1.435, 0.801], [5.712, 1.292, 2.955], [4.343, 7.975, 10.811], [8.194, 2.825, 2.524], [6.926, 0.982, 0.905], [5.328, 5.244, 2.176], [2.76, 0.788, 4.781], [1.126, 8.06, 1.324], [3.357, 9.109, 8.335], [3.765, 5.241, 10.228], [6.426, 4.556, 9.209], [5.309, 6.733, 8.228], [2.691, 6.044, 2.074], [6.41, 10.058, 3.769]], "Si": [[9.211, 5.318, 7.732], [6.435, 10.861, 2.227], [0.675, 7.08, 7.991], [3.385, 3.7, 10.555], [8.55, 2.429, 4.065], [6.715, 9.541, 6.796], [4.471, 10.224, 8.53], [6.115, 4.125, 5.15], [8.118, 2.061, 1.099], [6.35, 6.143, 3.039], [10.703, 3.603, 5.815], [1.219, 6.804, 2.36], [8.182, 6.886, 0.719], [0.14, 1.12, 7.755], [8.362, 9.249, 0.562], [2.536, 10.22, 4.334], [1.437, 9.689, 1.541], [6.263, 5.528, 7.889], [10.181, 0.37, 10.685], [1.851, 4.472, 1.919], [4.304, 9.525, 0.371], [7.864, 4.316, 9.886], [3.126, 1.924, 7.886], [5.366, 8.905, 4.22], [1.697, 7.536, 5.284]]}}, "run_times": ["melt and quench on the learned potential PET-MAD-S 1.6 (with VASP's single points, to correct its pressure), 6 runs (98 to 104 atoms): 2,556 to 3,080 s each on 4 vCPUs (Intel Xeon).", "r²SCAN+rVV10 relaxation in VASP, 6 runs (98 to 104 atoms): 204 to 648 s each on 16 vCPUs (AMD EPYC, Intel Xeon).", "r²SCAN response to a field in VASP, 4 runs (98 to 102 atoms): 616 to 1,063 s each on 16 vCPUs (AMD EPYC, Intel Xeon).", "r²SCAN response to a field in VASP (again, by damped steps, as the Born charges had missed their sum rule), 3 runs (98 to 102 atoms): 1,027 to 1,929 s each on 16 vCPUs (AMD EPYC, Intel Xeon).", "r²SCAN+rVV10 force constants in VASP, 4 runs (98 to 102 atoms): 356 to 543 s each on 16 vCPUs (AMD EPYC, Intel Xeon).", "r²SCAN+rVV10 elastic constants in VASP, 6 runs (98 to 104 atoms): 788 to 1,278 s each on 16 vCPUs (AMD EPYC, Intel Xeon).", "HSE06 levels in VASP, 4 runs (98 to 102 atoms): 99 to 163 s each on 16 vCPUs (AMD EPYC, Intel Xeon).", "r²SCAN optical spectrum in VASP, 4 runs (98 to 102 atoms): 279 to 637 s each on 16 vCPUs (AMD EPYC, Intel Xeon)."]}